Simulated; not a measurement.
{"property": "segregation of a dopant, solute or vacancy to a planar fault", "host": "Ti", "host_structure": "hcp", "fault": "I2 stacking fault on (0 0 0 1)", "guest": "Pd on a site of Ti", "series": ["Guests on sites of Ti at the I2 stacking fault on (0 0 0 1) in hcp Ti"], "definition": "A segregation energy is that of the cell with the guest at a site, less that with it at the reference, 10.5 Å from the fault's middle. A negative one means that the fault binds the guest.", "method": "r²SCAN, with plane waves and PAW, in a fixed periodic cell of 120 sites, in which the faults lie 23 Å apart and the guest 10.2 Å from its images. The learned potential PET-MAD, which knows no charge, relaxed 15 starts, with the guest or its neighbours pushed off each site. r²SCAN relaxed every atom, from each ideal site, keeping each start's symmetry. The plane waves faded out smoothly about a cutoff of 390 eV, with Gaussian smearing of 0.2 eV, and energies are taken to zero width. It was relaxed on 3×3×1 k-points, and its energy is on 6×6×2. The DFT code's search for lower electronic states ran on each final structure, on the coarser mesh, and included magnetic ones. PBEsol and RPBE repeated the main sites as single points on r²SCAN's structures, at 360 and 360 eV. The structures were scaled by 0.989 for PBEsol and 1.011 for RPBE, which brings the pure host to that functional's own volume. There is no spin–orbit coupling, and no vibration or temperature. Neighbours are listed out to 3.51 Å, or to 1.22 times the nearest one's distance if that is more.", "known_errors": "No segregation energy has been checked directly. The changes that they imply in an intrinsic fault's energy missed their check against four measured alloys of Cu and Ag, with 5 to 10% of solute: all fell, as measured, but the median error was 75% (8 mJ/m²), and the three of Cu fell too far. Wider or longer cells, or denser k-meshes, moved the energies of ten substitutional solutes in nonmagnetic elemental metals by 0.005 eV (5%) on average, and at most by 0.02. Larger cells weren't tried in compounds. A search with three times the starts and no symmetry changed one of 13 cases drawn at random, none of them an interstitial, by over 0.01 eV. That was Ni in TiN, by 0.06, which can leave its site in several directions. A metal's expansion is an estimate, corrected by the finer mesh's stress and a guessed stiffness, and can differ by 0.05 Å from its relaxed structure's.", "doubts": ["Some of these results are doubtful; see the notes after them."], "segregation_energy_on_the_site_nearest_the_fault's_middle_eV": {"r2SCAN": -0.181, "PBEsol": -0.113, "RPBE": -0.143}, "agreement": "The methods agree on the sign. They span 0.068, or 47% of their mean size.", "lowest_site_near_the_fault": {"height_ang": -3.51, "segregation_energy_eV": {"r2SCAN": -0.204, "PBEsol": -0.194, "RPBE": -0.169}}, "sites": [{"height_ang": -1.17, "segregation_energy_eV": {"r2SCAN": -0.181, "PBEsol": -0.113, "RPBE": -0.143}, "r2SCAN": {"without_the_guest": {"stacking": "cubic", "neighbours_ang": "3 Ti at 2.888, 3 Ti at 2.895, 6 Ti at 2.936"}, "neighbours_ang": "2 Ti at 2.886, 1 Ti at 2.891, 3 Ti at 2.899, 4 Ti at 2.951, 2 Ti at 2.955", "move_off_the_site_ang": 0.03, "moment_muB": -0.01, "segregation_on_the_coarser_mesh_eV": -0.155}}, {"height_ang": -3.51, "segregation_energy_eV": {"r2SCAN": -0.204, "PBEsol": -0.194, "RPBE": -0.169}, "r2SCAN": {"without_the_guest": {"stacking": "hexagonal", "neighbours_ang": "3 Ti at 2.883, 3 Ti at 2.888, 6 Ti at 2.936"}, "neighbours_ang": "3 Ti at 2.826, 3 Ti at 2.870, 6 Ti at 2.952", "move_off_the_site_ang": 0.04, "segregation_on_the_coarser_mesh_eV": -0.19}}, {"height_ang": -5.84, "segregation_energy_eV": {"r2SCAN": -0.033}, "r2SCAN": {"without_the_guest": {"stacking": "hexagonal", "neighbours_ang": "3 Ti at 2.868, 3 Ti at 2.883, 6 Ti at 2.936"}, "neighbours_ang": "3 Ti at 2.839, 3 Ti at 2.851, 6 Ti at 2.943", "move_off_the_site_ang": 0.01, "segregation_on_the_coarser_mesh_eV": -0.036}}, {"height_ang": -8.16, "segregation_energy_eV": {"r2SCAN": 0.005}, "r2SCAN": {"without_the_guest": {"stacking": "hexagonal", "neighbours_ang": "3 Ti at 2.868, 3 Ti at 2.876, 6 Ti at 2.936"}, "neighbours_ang": "3 Ti at 2.841, 3 Ti at 2.847, 6 Ti at 2.939", "move_off_the_site_ang": 0.0, "segregation_on_the_coarser_mesh_eV": 0.005}}, {"height_ang": -10.48, "role": "the reference", "stands_at_eV": 0.0, "r2SCAN": {"without_the_guest": {"stacking": "hexagonal", "neighbours_ang": "3 Ti at 2.871, 3 Ti at 2.876, 6 Ti at 2.936"}, "neighbours_ang": "5 Ti at 2.845, 1 Ti at 2.848, 6 Ti at 2.938", "move_off_the_site_ang": 0.01}}], "change_in_the_fault's_energy_for_each_percent_of_those_sites_mJ_per_m2": {"about": "It's an estimate for dilute guests spread at random, with no segregation. One part sums the energies on the 6 atomic planes of Ti nearest the fault, and is uncertain by about 0.6, from the reference alone. The other is from the fault's own stress, as each per cent changes the lattice by −0.079%, taken as alike along all axes.", "r2SCAN": -18.6, "its_parts": {"from_the_sites": -17.9, "from_the_lattice": -0.6}}, "relaxation_volume_at_the_reference_from_the_cell's_pressure_r2SCAN_ang3": -4.1, "clean_fault_r2SCAN": {"energy_mJ_per_m2": 343, "expansion_along_the_normal_ang": 0.08, "volume_for_each_site_ang3": 17.38}, "perfect_crystal_r2SCAN": {"space_group": "P6_3/mmc (194)", "unstrained_cell_to_which_the_indices_refer": {"a_ang": 2.936, "b_ang": 2.936, "c_ang": 4.639, "alpha": 90.0, "beta": 90.0, "gamma": 120.0}, "bulk_modulus_at_fixed_shape_and_sites_GPa": 117}, "structures_r2SCAN": {"about": "The atoms are those nearest the guest, in Å from it, with z along the fault's normal.", "cell_ang": [[8.808, -5.085, 0.0], [0.0, 10.17, 0.0], [-1.468, -0.848, 23.278]], "at_a_height_of_-1.17_ang": ["Pd 0.000 0.000 0.000", "Ti 0.006 -1.701 2.331", "Ti -1.470 0.855 2.331", "Ti 1.484 0.857 2.329", "Ti -1.435 -0.829 -2.379", "Ti 1.439 -0.827 -2.377", "Ti 0.003 1.659 -2.377", "Ti -1.471 -2.557 -0.044", "Ti -2.950 0.005 -0.044", "Ti 1.479 -2.554 -0.043", "Ti -1.473 2.558 -0.043", "Ti 1.480 2.558 -0.044", "Ti 2.955 0.003 -0.044", "Ti -2.977 -1.719 2.351", "Ti 2.994 -1.720 2.353", "Ti 0.008 3.453 2.353", "Ti 0.002 -3.430 -2.393", "Ti -2.969 1.717 -2.393", "Ti 2.975 1.718 -2.393", "Ti 0.002 0.001 -4.656", "Ti -1.458 -0.842 4.612", "Ti 1.473 -0.841 4.611", "Ti 0.008 1.696 4.611", "Ti -1.466 -4.190 2.308", "Ti -4.362 0.826 2.308", "Ti 1.482 -4.190 2.310", "Ti -2.888 3.378 2.310", "Ti 2.938 -3.371 -2.346", "Ti -1.451 4.230 -2.346", "Ti 4.392 -0.854 -2.347"], "at_the_reference": ["Pd 0.000 0.000 0.000", "Ti 1.454 -0.839 2.295", "Ti 0.001 1.679 2.295", "Ti -1.454 -0.839 2.295", "Ti 1.452 -0.838 -2.302", "Ti 0.000 1.677 -2.302", "Ti -1.452 -0.838 -2.302", "Ti 1.526 2.511 -0.008", "Ti 2.938 0.066 -0.008", "Ti -1.411 -2.576 -0.008", "Ti -2.937 0.066 -0.008", "Ti 1.412 -2.577 -0.008", "Ti -1.526 2.512 -0.008", "Ti 2.968 1.713 2.336", "Ti 0.000 -3.426 2.336", "Ti -2.967 1.713 2.336", "Ti 2.968 1.714 -2.346", "Ti 0.000 -3.427 -2.346", "Ti -2.968 1.714 -2.346", "Ti 0.000 0.000 4.549", "Ti 0.001 0.000 -4.566", "Ti -4.389 -0.832 2.309", "Ti -2.915 -3.385 2.309", "Ti 2.915 -3.385 2.309", "Ti -1.474 4.217 2.309", "Ti 2.916 -3.384 -2.318", "Ti -1.473 4.217 -2.318", "Ti 4.389 -0.833 -2.317", "Ti 1.473 4.217 -2.317", "Ti -4.364 -2.520 -0.007"]}, "notes_on_the_results": {"doubts": ["r²SCAN gave the host's atoms moments of up to 0.39 μB, though it isn't a magnet. It tends to overstate metals' magnetism."]}, "run_times": ["r²SCAN relaxation of the perfect crystal, in the DFT code (2 atoms): 17 s on 8 vCPUs (AMD EPYC).", "r²SCAN relaxation of a fault, with single points of it and of the perfect crystal, in the DFT code (10 atoms): 127 s on 16 vCPUs (AMD EPYC).", "a search of a guest's sites and forms on the learned potential PET-MAD (120 atoms): 38 s on 16 vCPUs (AMD EPYC).", "r²SCAN runs of the wide cell without a guest, in the DFT code, 2 runs (120 atoms): 123 to 194 s each on 16 vCPUs (AMD EPYC, Intel Xeon).", "r²SCAN relaxation and single point of a guest at one site, in the DFT code, 5 runs (120 atoms): 547 to 7,318 s each on 32 vCPUs (AMD EPYC, AMD EPYC 9755, Intel Xeon).", "PBEsol search for the perfect crystal's volume, in the DFT code (2 atoms): 5 s on 8 vCPUs (AMD EPYC).", "PBEsol single points on r²SCAN's structures, in the DFT code, 3 runs (120 atoms): 433 to 1,323 s each on 16 vCPUs (Intel Xeon).", "RPBE search for the perfect crystal's volume, in the DFT code (2 atoms): 7 s on 8 vCPUs (AMD EPYC).", "RPBE single points on r²SCAN's structures, in the DFT code, 3 runs (120 atoms): 640 to 1,267 s each on 16 vCPUs (Intel Xeon)."]}